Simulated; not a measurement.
{"formula": "Ca4RhAg", "space_group": "C2/c", "property": "relaxed structure and formation energy", "method": {"name": "r²SCAN", "program": "dft", "known_error": "On alloys and other crystals with few anions or none in our tests, it missed measured formation enthalpies by 0.05 eV per atom and volumes by 1.5% on average. Its competing phases and elements may have used any of our builds. Put on one zero, their energies agreed within 0.13 meV per atom in nine of ten, but about one magnetic run in fifty ended in another state."}, "notes": ["A learned potential took the relaxation's first steps, and DFT finished it. No distortion of lower symmetry was looked for, except any that an order of spins or orbitals brings, so the crystal may be unstable against one.", "The hull is built from a list of measured and predicted phases of these elements, in the same method. Most of those were relaxed by a learned potential and then loosely by DFT, which in a few left the potential's cell as it was.", "In our tests the cohesive energies of 22 transition metals missed by 0.4 eV per atom on average, and a compound carries its elements' errors in proportion.", "The states at the Fermi level are averaged over about 0.1 eV.", "A label such as Ca1 counts that element's sites, in the structure's order.", "The formation energy is relative to fcc Ca, fcc Rh and fcc Ag.", "Our list of phases has no other structure of this formula, so none was compared."], "values": {"formation_energy_eV_per_atom": -0.309, "energy_above_hull_meV_per_atom": 0, "cohesive_energy_eV_per_atom": 3.08, "band_gap_eV": 0.0, "states_at_fermi_level_per_eV_per_atom": 0.55, "unenhanced_sommerfeld_coefficient_mJ_per_K2_per_mol_of_atoms": 1.29, "density_g_per_cm3": 3.52, "volume_Å3_per_atom": 29.19, "magnetic_order": "none", "dimensions_of_bonding": 3, "is_polar": false, "nearest_neighbours_Å": {"Ca–Rh": 2.89, "Ca–Ag": 3.11}, "neighbours": {"Ca1": "2 Rh at 2.99 and 3.00 Å, 2 Ag at 3.18 and 3.22 Å and 8 Ca at 3.46 to 3.90 Å", "Ca2": "2 Rh at 2.89 and 2.95 Å, 2 Ag at 3.11 and 3.29 Å and 8 Ca at 3.46 to 3.85 Å", "Rh": "8 Ca at 2.89 to 3.00 Å and 2 Rh at 3.23 Å", "Ag": "8 Ca at 3.11 to 3.29 Å"}, "lowest_mixture_of_other_formulas": [{"formula": "Ca6RhAg2", "space_group": "P-62m", "share_of_atoms": 0.5, "formation_energy_eV_per_atom": -0.287, "structure_is_by_analogy": true}, {"formula": "Ca5Rh2", "space_group": "C2/c", "share_of_atoms": 0.389, "formation_energy_eV_per_atom": -0.333, "structure_is_from": "Alexandria"}, {"formula": "CaAg", "space_group": "Cmcm", "share_of_atoms": 0.111, "formation_energy_eV_per_atom": -0.306, "structure_is_from": "the Materials Project"}], "energy_above_that_mixture_meV_per_atom": -2}, "structure": {"cell": {"a": 9.346, "b": 13.703, "c": 6.463, "beta": 122.2}, "sites": [["Ca", "8f", 0.1176, 0.1711, 0.0898], ["Ca", "8f", 0.2111, 0.4386, 0.2854], ["Rh", "4e", 0, 0.0008, 0.25], ["Ag", "4e", 0, 0.6369, 0.25]], "relaxed_in": "r²SCAN", "before_relaxation": {"source": "a calculated one from the Alexandria database", "space_group": "C2/c", "cell": {"a": 9.353, "b": 13.689, "c": 6.461, "beta": 121.37}, "sites": [["Ca", "8f", 0.1165, 0.1712, 0.0877], ["Ca", "8f", 0.2111, 0.4374, 0.2893], ["Rh", "4e", 0, 0.0007, 0.25], ["Ag", "4e", 0, 0.6358, 0.25]]}}, "notes_on_the_results": {"notes": ["The relaxed crystal is itself among the listed phases, one from Alexandria.", "No lower state came from starting with parallel spins."]}, "run_times": {"relaxation_and_ground_state": ["The learned potential PET-MAD, first guess at the structure, which DFT may not use (12 atoms): 11 s on 4 vCPUs (AMD EPYC).", "r²SCAN single point, 2 runs (12 atoms): 15 s (90 k-points, light settings) and 44 s (36 k-points, spin-polarised) on 4 vCPUs (AMD EPYC).", "r²SCAN single point, 3 runs (12 atoms): from 13 s to 19 s (both of those: 90 k-points, spin-polarised, light settings) on 16 vCPUs (AMD EPYC), summing to 47 s.", "r²SCAN relaxation (12 atoms, 120 k-points, 4 steps): 13 s on 16 vCPUs (AMD EPYC).", "r²SCAN single point with band energies (12 atoms, 120 k-points, bands at 186 k-points): 18 s on 16 vCPUs (AMD EPYC).", "Together these used 25 vCPU-minutes."]}}